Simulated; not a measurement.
{"formula": "La3TaO7", "space_group": "P-1", "property": "spin–orbit splittings at the band edges", "method": {"name": "r²SCAN with spin–orbit coupling", "program": "dft", "known_error": "In our tests on 11 semiconductors with no atom heavier than tellurium, r²SCAN's split-off energies were typically 5% under the measured ones (in Carrier and Wei, arXiv:cond-mat/0403409), while its gaps are usually too narrow, and its spin splittings have had only one test against measurement (Sakano et al., arXiv:1205.3005)."}, "notes": ["The bands, and so the gap, were made self-consistent with spin–orbit coupling, with no atom moved.", "The crystal has an inversion, which with time reversal keeps every level twofold, so no band's spins are split.", "Coordinates of k are in the reciprocal axes of the conventional cell.", "The remaining notes are on the crystal's structure and ground state.", "In a wide-gap oxide of Ti, V, Nb, Ta, Mo or W, the gap in r²SCAN is typically 0 to 15% below the measured edge of absorption, by our tests."], "values": {"r²SCAN_gap_without_the_coupling_eV": 4.11, "r²SCAN_gap_with_the_coupling_eV": 4.07, "valence_top_at": "near k = (0.25, 0, 0)", "conduction_bottom_at": "zone-boundary point k = (0.5, 0, 0)", "valence_spin_splitting_meV": 0, "valence_spin_splitting_coefficient_α_eV_Å": 0, "conduction_spin_splitting_meV": 0, "conduction_spin_splitting_coefficient_α_eV_Å": 0}, "measured": ["Measured on La3TaO7 (orthorhombic weberite, Cmcm): band gap 4.6 eV."], "structure": {"cell": {"a": 6.676, "b": 6.736, "c": 7.867, "alpha": 73.07, "beta": 89.94, "gamma": 83.23}, "sites": [["La", "2i", 0.2541, 0.4673, 0.3861], ["La", "2i", 0.2564, 0.4738, 0.8802], ["La", "2i", 0.4563, 0.9923, 0.2507], ["Ta", "1a", 0, 0, 0], ["Ta", "1b", 0, 0, 0.5], ["O", "2i", 0.0602, 0.9839, 0.2545], ["O", "2i", 0.0785, 0.6875, 0.0667], ["O", "2i", 0.079, 0.6864, 0.5893], ["O", "2i", 0.2804, 0.0662, 0.9556], ["O", "2i", 0.2797, 0.068, 0.5109], ["O", "2i", 0.4377, 0.3534, 0.1622], ["O", "2i", 0.4496, 0.3666, 0.6586]], "relaxed_in": "r²SCAN", "starting_structure": "a guess, made by putting other elements into another crystal's structure, and relaxing or resizing it with learned potentials"}, "ground_state": {"method": "r²SCAN", "program": "dft", "energy_above_hull_meV_per_atom": 9, "magnetic_order": "none"}, "notes_on_the_results": {"notes": ["Without the coupling, neither edge is a threefold level that lies clear of the other bands, so no split-off energy is given.", "The remaining notes are on the crystal's structure and ground state.", "The crystal lies 9 meV per atom above another structure of this formula, one from the Materials Project in space group Cmcm."]}, "run_times": {"this_property": ["r²SCAN+SOC single point with band energies (22 atoms, 36 k-points, with a search for the band edges over many further k-points): 29 s on 16 vCPUs (AMD EPYC)."]}}